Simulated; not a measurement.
{"material": "amorphous Hf₇₅Ta₂₀La₅ oxide", "nominal_atomic_percent": {"Hf": 24.39, "La": 1.63, "O": 67.48, "Ta": 6.5}, "how_its_cells_were_made": "The learned potential PET-MAD-S 1.6 cooled 6 melts of about 98 atoms (starting temperature 4200 to 4400 K) at 93 to 98 K/ps, with its pressure corrected to DFT's, to 45% of their starting temperature, and then to 300 K in a few ps. VASP, in r²SCAN+rVV10 without spin, then relaxed each glass's atoms and volume at 0 K. Springs kept the hot anions from pairing. So fast a quench leaves more disorder than a real glass has, and the composition may really crystallise or unmix.", "cells": 6, "density": {"method": "The volume that VASP's r²SCAN+rVV10 gave after the learned potential's quench.", "known_error": "It was 4% from the measured density (root mean square) in 45 oxide glasses and dense films.", "g_per_cm3": 9.0}, "thermal_conductivity": {"method": "Calculated by the harmonic theory of Allen and Feldman, in r²SCAN+rVV10 without spin, by our plane-wave PAW DFT code. That relaxed each cell's atoms again at its volume, to 0.003 eV/Å, and found its force constants by perturbation theory, at 500 eV and Γ. They were interpolated to 4×4×4 wavevectors, with the long-ranged forces of the Born charges. A mode's diffusivity sums its couplings to the others by the heat flux, and we gave that sum's delta function a Gaussian's standard deviation of 1.1 to 1.2 meV, which is four spacings of the lower half of the modes. The modes have Bose–Einstein statistics, and the structure is frozen at every temperature. Anharmonicity, the long free paths of sound waves, any electrons' heat and a film's interfaces are left out.", "known_error": "It usually reads low, and it failed its check on films. For about 55 bulk oxide glasses at room temperature, it gave a median 0.8 of the measured value, and 0.65 to 1.1 for eight in ten. About a quarter of those were measured as diffusivities, which we multiplied by our own heat capacities. For 19 oxide and nitride films the median was 0.8 too, but that range was 0.5 to 1.6, and it predicted the changes between one laboratory's films no better than assuming none. In–Zn and In–Ga–Zn oxides read 0.45 to 0.75, and no oxide of Hf or Zr could be checked. Other temperatures are nearly unchecked, and the cold values can be much lower still, as Si₃N₄'s was at 100 K.", "numerical_tests": "In tests on three to fourteen oxide cells each, other k-points, a higher cutoff or HSE06 moved the value at 300 K by under 2%. Twice the atoms moved Al₂O₃'s by 2%, and SiO₂'s by −1 ± 8%. VASP's force constants, with our own sum, agreed within 3% in two cells.", "at_300_k_w_per_m_k": 0.81, "its_standard_error_over_the_cells": 0.02, "by_cell_at_300_k_w_per_m_k": {"1": 0.786, "2": 0.771, "3": 0.752, "4": 0.847, "5": 0.835, "6": 0.871}, "thermal_diffusivity_at_300_k_mm2_per_s": 0.326, "by_temperature_w_per_m_k": {"100 K": 0.399, "150 K": 0.548, "200 K": 0.663, "250 K": 0.749, "300 K": 0.81, "400 K": 0.889, "500 K": 0.933, "600 K": 0.959}}, "minimum_thermal_conductivity": {"method": "Cahill and Pohl's formula, for comparison, with the speeds of sound from Voigt's averages of VASP's r²SCAN+rVV10 elastic constants. For those a learned potential proposed how the ions follow a strain.", "known_error": "For about 75 oxides and nitrides, the value at 300 K was a median 1.0 times the measured one, and 0.7 to 1.6 for eight in ten. Such cells' Young's moduli average about a fifth under the measured ones, so the speeds are probably a tenth low.", "longitudinal_and_transverse_speeds_km_per_s": [4.5, 2.4], "at_300_k_w_per_m_k": 0.87, "at_high_temperature_w_per_m_k": 0.95}, "thermodynamics": {"method": "Our harmonic sums over the same r²SCAN+rVV10 modes of our DFT code, at constant volume.", "known_error": "They weren't checked against measurements. They leave out anharmonicity, expansion, the glass transition and the configurational entropy.", "heat_capacity_j_per_g_k": {"100 K": 0.118, "150 K": 0.174, "200 K": 0.218, "250 K": 0.251, "300 K": 0.276, "400 K": 0.307, "500 K": 0.325, "600 K": 0.336}, "vibrational_entropy_at_300_k_j_per_k_and_mole_of_atoms": 20.5, "zero_point_energy_mev_per_atom": 68.0}, "vibrations": {"method": "Our sums over the same harmonic r²SCAN+rVV10 modes and Allen–Feldman diffusivities of our DFT code, with the cells pooled. A participation ratio is 1 where all atoms share a mode's energy equally.", "known_error": "They weren't checked against measurements. In four cells of various glasses, VASP's wavenumbers agreed within about 5 cm⁻¹ (root mean square). So small a cell describes the lowest band poorly, and overstates a localised mode's participation ratio.", "columns": ["per cent of the modes", "their mean diffusivity in mm²/s", "per cent of the conductivity at 300 K", "their mean participation ratio at Γ", "per cent of the infrared intensity at Γ, by the Born charges of every cell"], "by_wavenumber_per_cm": {"0 to 50": [2.0, 0.749, 6.2, 0.21, 0.1], "50 to 100": [8.8, 0.444, 15.5, 0.24, 0.8], "100 to 150": [10.2, 0.369, 14.7, 0.27, 1.8], "150 to 200": [9.0, 0.312, 10.8, 0.32, 2.9], "200 to 250": [8.1, 0.245, 7.4, 0.35, 5.3], "250 to 300": [6.7, 0.272, 6.4, 0.34, 11.1], "300 to 350": [6.7, 0.306, 6.8, 0.34, 14.4], "350 to 400": [6.5, 0.305, 6.1, 0.34, 12.7], "400 to 450": [6.8, 0.3, 5.9, 0.32, 11.8], "450 to 500": [6.6, 0.288, 5.1, 0.31, 8.4], "500 to 550": [6.1, 0.273, 4.1, 0.29, 8.7], "550 to 600": [5.4, 0.297, 3.6, 0.28, 6.3], "600 to 650": [4.8, 0.288, 2.8, 0.25, 4.9], "650 to 700": [3.1, 0.31, 1.8, 0.24, 3.7], "700 to 750": [3.1, 0.29, 1.5, 0.24, 2.2], "750 to 800": [2.8, 0.24, 1.0, 0.19, 2.1], "800 to 850": [2.0, 0.149, 0.4, 0.13, 1.3], "850 to 900": [0.7, 0.051, 0.0, 0.04, 0.9], "900 to 950": [0.7, 0.032, 0.0, 0.05, 0.7]}}, "dielectric_response": {"method": "Perturbation theory in r²SCAN+rVV10 by our DFT code, on a shifted 2×2×2 mesh, with the ions' part from the harmonic modes at Γ. One soft mode can dominate that part in a cell, so these are medians over every cell.", "known_error": "These weren't themselves checked against measurements. In 356 oxide cells both constants were a median 2% above those of a method in VASP, whose static constant erred by about 25% against measured oxides. That one was 1.6 to 1.8 times too high for five of nine films with much La or Zr, and only 0.4 to 0.6 of the four highest measured constants, those of Nb₂O₅, SrTa₂O₆, LaLuO₃ and a bismuth borate.", "electronic_dielectric_constant": 4.39, "static_dielectric_constant": 20.2, "mean_born_charges_e": {"Hf": 5.06, "La": 4.38, "O": -2.5, "Ta": 5.87}}, "run_times": ["r²SCAN+rVV10 relaxation, perturbation theory with a field and Allen–Feldman sums in our DFT code, 6 runs (98 to 99 atoms): 704 to 846 s each on 16 vCPUs (AMD EPYC)."]}